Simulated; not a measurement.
{"material": "amorphous SiO₂/largely crystalline HfO₂ with an oxide layer of 75% Na and 25% Mo", "family": "dipole layers between amorphous silica and largely crystalline hafnia", "design": {"dopant": "Na", "codopant": "Mo", "share": 25}, "added_cations_1e14_per_cm2": {"Mo": 1.81, "Na": 5.44}, "method": "Learned potentials made this structure. NEP89 quenched the two films, and PET-MAD relaxed them, and then, with every mass set to 25 u, melted the middle of the stack at 5000 K, held it at 3200 K for 4.5 ps, cooled it to 1400 K in 9 ps and then to 100 K, and relaxed it. r²SCAN at 500 eV (PAW, Γ point, dipole correction) then relaxed it for up to 12 steps, towards 0.12 eV/Å. Atoms tagged 0 stayed where the potentials put them, and those tagged 2 moved as one body. The undoped stacks' and crystalline oxides' values were calculated beforehand in the DFT code, with the same PAW files. A threshold shift is the vacuum step of a blank, which is the same stack with a layer of HfO₂, less this stack's.", "check_against_measurements": "This method missed its check: for six elements, differences between mean shifts were 0.32 V off, where 0.25 was allowed and predicting no change gives 0.44. That supports a large change's direction, and not its size. The other quantities are unchecked. No measured shift was compared for Mo. No measured shift was compared for Na.", "limits": "There is no silicon channel, gate metal or fixed charge, and the layer was put at the interface by hand. The potentials have no explicit long-range electrostatics. PET-MAD's energies favour large dipoles more than r²SCAN's do, so it probably exaggerates differences between layers. The slab's free faces can set its gap. The melt's height is fixed by an assumed volume for each oxide, which the added thickness mostly repeats.", "note": "This is one small glass. Its step scatters from glass to glass by 0.6 to 1.2 V, depending on the layer, so only the mean of many is a prediction. A state's shares are as the DFT code divides it among the atoms, and another division would give other shares.", "zero_of_the_shifts": "The blank only adds HfO₂ to HfO₂, which should shift nothing, yet its vacuum step lies 0.26 ± 0.05 V from that of the stack with no layer, for an unknown cause. So the zero of these shifts is unsure by about that much, and those from the blank were mostly more negative than the measured ones.", "threshold_shift_of_all_cells_V": {"mean": -1.388, "standard_error": 0.07, "cells": 127, "mean_from_the_stack_with_no_layer": -1.122}, "r2SCAN": {"vacuum_step_hafnia_less_silica_eV": 0.545, "slab_gap_eV": 2.727, "highest_filled_state_shares": {"Si": 0.0, "O": 0.95, "Hf": 0.05, "Mo": 0.0, "Na": 0.0}, "lowest_empty_state_shares": {"Si": 0.01, "O": 0.37, "Hf": 0.03, "Mo": 0.57, "Na": 0.01}, "threshold_shift_V": -1.938, "largest_force_left_eV_per_angstrom": 0.112, "dopants": {"Mo": {"effective_coordination_number": 4.27, "oxygen_bond_angstrom": 1.799, "share_of_its_oxygens_on_Si": 0.11, "share_of_its_oxygens_on_Hf": 0.56}, "Na": {"effective_coordination_number": 4.13, "oxygen_bond_angstrom": 2.398, "share_of_its_oxygens_on_Si": 0.29, "share_of_its_oxygens_on_Hf": 0.58}}, "Si_O_Si_bridges": 47, "oxygens_on_one_Si": 3, "O_O_bonds": 0}, "structure_from_the_learned_potentials": {"cell_angstrom": [10.5, 10.5, 29.0], "elements": "Si O O O O O O O O O Si Si O Si O O O O O Si O O Si Si Si O O Si O O O O O Si Si Si Si O O O Si O Si O O Si O Si O O O O O O O Si Si O O Si O Si Si O O Si O O O O O Si Hf Hf O Hf Hf O O O Hf O Hf O O O O O O O O O O O Hf Hf O O O O O O O O O O O Hf O O O Hf O Hf Hf O Hf O O Hf O Hf Hf O O Hf O O Hf O O Hf Hf O Hf O O O Hf O Hf O O Hf O Mo O Na O O Na Na O Na O Na Mo O Na O O", "tags": "01001000000011111010000110011010001111010101011010101011001001100001111011121212221222222221112211222112122112121211121212221112211121211112122111111111111111111", "positions_angstrom": [[1.001, 0.464, 6.314], [0.381, 0.596, 10.505], [0.733, 9.462, 5.688], [10.414, 1.648, 5.973], [2.328, 9.325, 11.659], [9.079, 9.995, 8.652], [3.467, 5.588, 7.527], [7.79, 6.24, 5.326], [2.524, 7.428, 5.701], [0.857, 7.606, 7.639], [3.625, 1.691, 6.778], [9.263, 5.832, 5.909], [9.147, 1.942, 12.719], [3.924, 9.552, 11.58], [6.421, 2.118, 12.341], [8.139, 4.167, 12.243], [6.222, 5.871, 11.829], [1.061, 4.887, 7.876], [10.425, 1.643, 15.102], [0.24, 6.236, 8.269], [2.949, 3.075, 7.265], [9.174, 3.035, 8.006], [0.988, 7.881, 6.037], [7.7, 5.431, 11.295], [2.974, 4.327, 11.295], [4.939, 6.402, 5.378], [7.831, 2.153, 5.948], [9.928, 0.917, 13.77], [0.411, 8.85, 9.907], [4.55, 7.909, 7.459], [4.982, 1.819, 10.162], [6.599, 3.22, 8.006], [0.977, 0.293, 7.92], [2.572, 4.368, 8.139], [7.91, 2.59, 11.908], [0.081, 10.227, 9.13], [9.518, 7.792, 10.715], [8.086, 8.692, 10.329], [10.41, 6.859, 5.317], [4.65, 8.151, 12.019], [3.802, 6.824, 6.494], [8.117, 2.374, 10.286], [9.294, 2.764, 6.382], [7.763, 4.823, 9.76], [5.089, 1.95, 6.11], [5.015, 6.764, 11.218], [2.825, 3.963, 9.678], [7.906, 3.385, 8.983], [10.372, 6.523, 9.826], [3.947, 0.714, 8.012], [4.354, 0.457, 12.333], [9.305, 6.053, 7.533], [0.622, 0.214, 12.964], [6.349, 5.993, 7.488], [3.686, 5.822, 11.288], [4.899, 1.911, 11.774], [7.565, 9.588, 8.982], [6.233, 4.165, 5.552], [1.518, 4.397, 11.891], [6.339, 5.727, 5.882], [6.504, 0.295, 8.756], [4.955, 0.517, 9.217], [0.736, 9.781, 11.599], [2.498, 0.951, 5.867], [7.126, 8.416, 7.963], [6.422, 2.822, 6.419], [9.533, 4.225, 5.657], [8.714, 6.61, 11.586], [5.513, 7.116, 9.73], [3.958, 3.207, 12.033], [4.422, 9.746, 10.044], [5.906, 7.376, 8.194], [1.826, 3.009, 19.569], [9.217, 3.344, 18.949], [3.421, 6.997, 19.544], [8.802, 7.031, 23.255], [5.207, 8.16, 19.473], [1.798, 8.286, 21.67], [3.59, 9.506, 20.042], [1.802, 0.311, 21.865], [3.551, 9.698, 22.154], [5.301, 8.286, 21.672], [6.758, 5.548, 18.358], [0.054, 5.882, 23.678], [3.551, 3.075, 23.625], [8.801, 5.559, 21.869], [0.051, 8.321, 23.627], [5.3, 3.035, 21.669], [7.047, 3.074, 23.624], [7.05, 8.324, 23.63], [3.552, 0.635, 23.679], [1.945, 6.612, 17.078], [3.546, 4.293, 19.987], [7.544, 5.734, 16.488], [3.551, 4.446, 22.154], [0.051, 9.696, 22.157], [2.715, 1.461, 16.741], [9.322, 7.792, 17.729], [0.052, 3.073, 23.623], [7.05, 0.634, 23.683], [1.802, 3.036, 21.669], [6.861, 9.64, 19.999], [0.457, 1.994, 18.449], [3.552, 5.884, 23.681], [0.496, 6.711, 19.666], [8.8, 8.286, 21.672], [5.303, 0.31, 21.865], [1.086, 2.637, 16.51], [1.675, 3.984, 15.072], [5.3, 5.56, 21.866], [2.164, 3.965, 17.824], [7.051, 9.697, 22.158], [5.431, 1.554, 18.184], [1.803, 7.031, 23.252], [5.125, 2.985, 19.56], [6.412, 8.654, 14.694], [6.904, 0.24, 18.395], [8.8, 0.31, 21.869], [5.151, 9.525, 17.921], [5.302, 1.782, 23.252], [7.002, 7.057, 19.675], [8.801, 1.782, 23.254], [5.301, 7.032, 23.255], [7.05, 5.885, 23.679], [3.362, 1.69, 19.619], [3.485, 0.228, 18.187], [9.879, 3.894, 17.077], [0.052, 0.634, 23.679], [1.802, 1.783, 23.252], [0.158, 4.034, 20.106], [10.441, 9.234, 20.019], [1.758, 8.25, 19.563], [7.05, 4.447, 22.154], [7.917, 9.966, 16.805], [0.052, 4.447, 22.153], [8.216, 1.631, 18.762], [6.947, 4.004, 19.838], [8.813, 5.428, 18.788], [9.209, 7.473, 19.689], [1.804, 5.561, 21.862], [9.454, 5.986, 16.852], [3.547, 8.325, 23.624], [8.8, 3.036, 21.67], [3.498, 5.56, 18.094], [8.748, 10.308, 14.07], [7.251, 10.08, 15.129], [10.276, 8.483, 12.052], [10.246, 10.206, 17.908], [2.51, 6.769, 14.065], [0.127, 6.033, 15.227], [0.42, 2.866, 10.553], [5.588, 6.708, 15.521], [3.776, 5.293, 15.962], [10.382, 4.329, 13.547], [5.158, 4.236, 17.98], [4.549, 2.833, 16.129], [2.06, 5.797, 15.41], [5.213, 6.796, 17.856], [1.577, 6.837, 12.008], [6.186, 0.927, 15.125], [1.947, 9.503, 18.008]]}, "structure_after_r2SCAN": {"cell_angstrom": [10.5, 10.5, 29.0], "elements": "Si O O O O O O O O O Si Si O Si O O O O O Si O O Si Si Si O O Si O O O O O Si Si Si Si O O O Si O Si O O Si O Si O O O O O O O Si Si O O Si O Si Si O O Si O O O O O Si Hf Hf O Hf Hf O O O Hf O Hf O O O O O O O O O O O Hf Hf O O O O O O O O O O O Hf O O O Hf O Hf Hf O Hf O O Hf O Hf Hf O O Hf O O Hf O O Hf Hf O Hf O O O Hf O Hf O O Hf O Mo O Na O O Na Na O Na O Na Mo O Na O O", "tags": "01001000000011111010000110011010001111010101011010101011001001100001111011121212221222222221112211222112122112121211121212221112211121211112122111111111111111111", "positions_angstrom": [[1.001, 0.464, 6.314], [0.389, 0.576, 10.51], [0.733, 9.462, 5.688], [10.414, 1.648, 5.973], [2.306, 9.338, 11.67], [9.079, 9.995, 8.652], [3.467, 5.588, 7.527], [7.79, 6.24, 5.326], [2.524, 7.428, 5.701], [0.857, 7.606, 7.639], [3.625, 1.691, 6.778], [9.263, 5.832, 5.909], [9.1, 1.912, 12.704], [3.9, 9.546, 11.572], [6.381, 2.114, 12.341], [8.107, 4.149, 12.234], [6.189, 5.846, 11.802], [1.061, 4.887, 7.876], [10.206, 1.446, 15.128], [0.24, 6.236, 8.269], [2.949, 3.075, 7.265], [9.174, 3.035, 8.006], [0.988, 7.881, 6.037], [7.673, 5.415, 11.292], [2.939, 4.329, 11.297], [4.939, 6.402, 5.378], [7.831, 2.153, 5.948], [9.747, 0.786, 13.763], [0.391, 8.841, 9.904], [4.55, 7.909, 7.459], [4.968, 1.819, 10.158], [6.599, 3.22, 8.006], [0.977, 0.293, 7.92], [2.572, 4.368, 8.139], [7.865, 2.575, 11.904], [0.081, 10.224, 9.134], [9.502, 7.767, 10.706], [8.079, 8.692, 10.324], [10.41, 6.859, 5.317], [4.623, 8.144, 11.997], [3.802, 6.824, 6.494], [8.087, 2.366, 10.28], [9.294, 2.764, 6.382], [7.755, 4.82, 9.751], [5.089, 1.95, 6.11], [4.983, 6.752, 11.212], [2.829, 3.98, 9.676], [7.906, 3.385, 8.983], [10.35, 6.519, 9.815], [3.947, 0.714, 8.012], [4.327, 0.454, 12.314], [9.305, 6.053, 7.533], [0.49, 0.142, 12.972], [6.349, 5.993, 7.488], [3.648, 5.824, 11.299], [4.863, 1.91, 11.772], [7.565, 9.588, 8.982], [6.233, 4.165, 5.552], [1.486, 4.373, 11.905], [6.339, 5.727, 5.882], [6.504, 0.295, 8.756], [4.952, 0.515, 9.222], [0.708, 9.743, 11.608], [2.498, 0.951, 5.867], [7.126, 8.416, 7.963], [6.422, 2.822, 6.419], [9.533, 4.225, 5.657], [8.682, 6.597, 11.565], [5.493, 7.109, 9.722], [3.92, 3.201, 12.022], [4.404, 9.744, 10.036], [5.906, 7.376, 8.194], [1.596, 2.66, 19.653], [8.977, 2.979, 19.025], [3.206, 6.647, 19.658], [8.576, 6.657, 23.33], [4.992, 7.81, 19.558], [1.572, 7.911, 21.746], [3.378, 9.161, 20.103], [1.575, -0.064, 21.941], [3.325, 9.323, 22.23], [5.074, 7.911, 21.748], [6.532, 5.182, 18.44], [-0.172, 5.507, 23.754], [3.324, 2.7, 23.701], [8.575, 5.184, 21.944], [-0.175, 7.947, 23.703], [5.073, 2.66, 21.745], [6.821, 2.699, 23.7], [6.824, 7.949, 23.706], [3.326, 0.26, 23.754], [1.758, 6.314, 17.224], [3.319, 3.93, 20.065], [7.313, 5.431, 16.567], [3.325, 4.072, 22.23], [-0.175, 9.322, 22.232], [2.499, 1.14, 16.815], [9.032, 7.478, 17.823], [-0.175, 2.698, 23.699], [6.824, 0.26, 23.759], [1.575, 2.662, 21.745], [6.655, 9.277, 20.037], [0.244, 1.662, 18.506], [3.326, 5.509, 23.757], [0.255, 6.352, 19.704], [8.574, 7.911, 21.748], [5.077, -0.064, 21.94], [0.89, 2.348, 16.594], [1.5, 3.711, 15.162], [5.074, 5.186, 21.941], [1.925, 3.65, 17.907], [6.824, 9.322, 22.234], [5.247, 1.177, 18.284], [1.576, 6.656, 23.328], [4.903, 2.607, 19.64], [6.185, 8.496, 14.55], [6.701, -0.151, 18.413], [8.574, -0.065, 21.945], [4.93, 9.149, 17.961], [5.075, 1.407, 23.328], [6.766, 6.669, 19.776], [8.575, 1.407, 23.33], [5.074, 6.657, 23.33], [6.823, 5.51, 23.754], [3.133, 1.341, 19.666], [3.265, -0.137, 18.256], [9.648, 3.566, 17.155], [-0.175, 0.259, 23.755], [1.576, 1.408, 23.328], [-0.082, 3.664, 20.175], [10.219, 8.868, 20.098], [1.526, 7.881, 19.635], [6.823, 4.073, 22.23], [7.651, 9.698, 16.695], [-0.174, 4.072, 22.229], [8.039, 1.217, 18.756], [6.754, 3.588, 19.882], [8.576, 5.075, 18.867], [8.965, 7.123, 19.78], [1.578, 5.186, 21.938], [9.218, 5.659, 16.954], [3.321, 7.95, 23.7], [8.574, 2.661, 21.746], [3.283, 5.21, 18.224], [8.502, 10.229, 13.935], [7.024, 9.912, 15.034], [10.276, 8.418, 12.039], [10.033, 9.915, 18.05], [2.343, 6.554, 14.244], [-0.065, 5.748, 15.345], [0.346, 2.783, 10.801], [5.378, 6.593, 15.69], [3.58, 4.988, 16.075], [10.296, 4.126, 13.673], [4.928, 3.871, 18.072], [4.336, 2.52, 16.213], [1.879, 5.528, 15.552], [4.989, 6.438, 17.961], [1.473, 6.748, 12.234], [5.941, 0.744, 15.084], [1.715, 9.167, 18.092]]}, "run_times": ["melt and quench of 2 cells with the learned potential PET-MAD, 64 runs (161 atoms): 1,928 to 7,036 s each on 4 vCPUs (AMD EPYC, Intel Xeon).", "r²SCAN relaxation, 127 runs (161 atoms): 103 to 718 s each on 16 vCPUs (AMD EPYC, Intel Xeon).", "HSE06 single point, 4 runs (161 atoms): 745 to 790 s each on 16 vCPUs (AMD EPYC, Intel Xeon)."]}